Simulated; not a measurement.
{"what": "The passage of one K atom through monolayer h-BN with a four-atom hole (one B and its three neighbours).", "series": ["Metals through monolayer h-BN with a four-atom hole (one B and its three neighbours) (the metal changes)", "K through openings in monolayer h-BN (the opening changes)"], "method": "Plane-wave PAW DFT in our DFT code, with a smooth cutoff about 510 eV, Gaussian smearing of 0.01 eV, a dipole correction and a search for lower electronic states at each minimum and top. Structures, and every value that names no other method, are from r²SCAN+rVV10 on Γ alone, at its own lattice constant. The values of HSE06+rVV10, rev-vdW-DF2, RPBE are single points at those structures, and not their own minima or saddles. HSE06's rVV10 has our DFT code's own fitted damping. RPBE has no dispersion. The periodic cell is neutral, with one guest, and the sheet free-standing, with no substrate, metal film or field. Energies are static, with no zero-point or thermal terms, and with collinear spin and no spin–orbit coupling.", "search": "The learned potential PET-MAD-S 1.6 proposed the structures: it dropped the atom on up to ten spots of each face (or of one, where they're alike) and put it at 16 random places in the sheet, all within 3.1 Å of the defect's middle, and relaxed 5 ways through, of which 1 had its minima relaxed in DFT. The minima and tops given here were then relaxed in r²SCAN+rVV10, with every atom free and the cell fixed, the tops by a climbing elastic band. The atom was also dropped into the widest channel in r²SCAN+rVV10 itself. The path is the lowest over all those hops, which may be joined through copies by symmetry. Hops that looked far lower than the highest weren't climbed. No path was tried on which the atom stays behind in place of one of the sheet's, so a lower route may exist.", "lab_check": "The barriers are unchecked, as we found no measured one for a metal's passage through a known opening. Against related measurements, mostly on supported sheets or bulk crystals, r²SCAN+rVV10 missed two of our marks. Taking a top under the free atom's energy plus 0.3 eV as passable, it gave 4 of 5 reported outcomes (3 of them inferred with DFT's help), but not the only one that was blocked, Au at bilayer silica. For K on graphene it gave a binding 46% (0.46 eV) stronger, and a height just over 7% lower, than those on graphite, against marks of 25% and 7%. It met our marks on 6 bond lengths in graphene's holes (1.2% off on average; 4 are EXAFS fits of N-doped carbon powders) and on adatoms' sites and magnetism (5 of 6 right, but not Co's site).", "known_errors": "The search can miss a lower path or minimum. A second one, with other random starts and twice the effort, moved 5 of 58 random cases' barriers by over 0.1 eV: one down by 0.4 eV (53%), and four up by 8 to 14%. Another learned potential led DFT to a barrier over 0.1 eV lower in 2 of 27 (by 4 to 5%), and to such a deeper minimum in 1 of 28 (by 7% of its binding). Cells about twice as large moved 10 barriers by 0.05 eV on average (1.5% of their mean, but 45% of the smallest), and their binding energies by up to 7%, though the cases that depend most on the k-mesh weren't among them. In 4 cases VASP, on the same structures, differed by up to 0.02 eV in the barrier (at most 8%) and up to 0.13 eV in the binding energy (29% of that one).", "definitions": "A minimum counts if the guest has pulled none of the sheet's atoms from its place and lies within 3.9 Å of the defect's axis, or else only where no other was found. A landing is the lowest such one that an atom dropped from that side relaxed into, which can lie within the sheet, or at which the proposed paths stopped at over 0.5 Å from the middle on that side, if the way from there has the same top. A barrier is the path's top over that landing, so it leaves out the energy to get away again afterwards. The binding energy is the free atom's and the empty sheet's, less that of the deepest minimum that counts, which needn't lie on the path. A height is over the sheet's middle plane, as that lies about the atom. The solid metal is bcc K.", "empty_sheet": {"cell": "B35N33", "unstrained_lattice_constant_A": 2.499, "faces_are_alike": true, "widest_straight_channel_radius_to_the_nuclei_A": 2.35, "buckling_A": 0.0, "cell_moment_muB": {"r²SCAN+rVV10": 0.0, "HSE06+rVV10": 0.0, "rev-vdW-DF2": 0.0, "RPBE": 0.0}, "highest_filled_and_lowest_empty_level_from_the_upper_vacuum_eV": {"r²SCAN+rVV10": [-6.24, -2.05], "HSE06+rVV10": [-6.78, -1.82]}, "about": "This is the lowest form that was found from starts near the plain cut. One whose atoms have hopped to other sites could be lower.", "largest_move_as_the_opening_relaxed_A": 0.27}, "free_atom_moment_muB": {"r²SCAN+rVV10": 1.0, "HSE06+rVV10": 1.0, "rev-vdW-DF2": 1.0, "RPBE": 1.0}, "energies": {"barrier_from_above_eV": {"r²SCAN+rVV10": 2.63, "HSE06+rVV10": 2.52, "rev-vdW-DF2": 2.65, "RPBE": 3.01}, "binding_energy_eV": {"r²SCAN+rVV10": 0.89, "HSE06+rVV10": 0.72, "rev-vdW-DF2": 0.72, "RPBE": 0.39}, "top_over_the_free_atom_eV": {"r²SCAN+rVV10": 1.74, "HSE06+rVV10": 1.8, "rev-vdW-DF2": 1.93, "RPBE": 2.62}, "deepest_minimum_over_the_solid_metal_eV": {"r²SCAN+rVV10": 0.03}, "top_over_the_solid_metal_eV": {"r²SCAN+rVV10": 2.66}, "deepest_minimum_over_an_adatom_on_the_perfect_sheet_eV": {"r²SCAN+rVV10": -0.7, "HSE06+rVV10": -0.53, "rev-vdW-DF2": -0.5, "RPBE": -0.47}, "top_over_an_adatom_on_the_perfect_sheet_eV": {"r²SCAN+rVV10": 1.93, "HSE06+rVV10": 1.99, "rev-vdW-DF2": 2.15, "RPBE": 2.54}}, "agreement": {"barrier_from_above": "The 4 functionals span 0.49 eV (19% of r²SCAN+rVV10's value), and agree on the sign.", "binding_energy": "The 4 functionals span 0.50 eV (56% of r²SCAN+rVV10's value), and agree on the sign.", "top_over_the_free_atom": "The 4 functionals span 0.88 eV (51% of r²SCAN+rVV10's value), and agree on the sign."}, "rates": {"about": "log₁₀ of the passages a second of an atom at the upper landing, by Arrhenius's law with an assumed, and not calculated, attempt frequency of 10¹³ per second. It leaves out getting away on the far side, and the atom's leaving by easier ways.", "at_100_C": {"r²SCAN+rVV10": -22.5, "HSE06+rVV10": -21.0, "rev-vdW-DF2": -22.8, "RPBE": -27.7, "spread_in_decades": 6.6}, "at_400_C": {"r²SCAN+rVV10": -6.7, "HSE06+rVV10": -5.9, "rev-vdW-DF2": -6.8, "RPBE": -9.5, "spread_in_decades": 3.7}}, "landing_from_above": {"height_A": 1.97, "nearest_neighbours_A": {"B": [2.98, 2.98, 3.09, 3.09, 3.15, 3.15]}, "guest_hirshfeld_moment_muB": 0.07, "guest_bader_charge_e": 0.85, "largest_move_of_a_sheet_atom_A": 0.07, "cell_moment_muB": {"r²SCAN+rVV10": 1.0, "HSE06+rVV10": 1.0, "rev-vdW-DF2": 1.0, "RPBE": 1.0}, "highest_filled_and_lowest_empty_level_from_the_upper_vacuum_eV": {"r²SCAN+rVV10": [-2.04, -1.72], "HSE06+rVV10": [-2.22, -1.53]}}, "top_of_the_path": {"height_A": 0.0, "nearest_neighbours_A": {"B": [2.41, 2.41, 2.46, 2.46, 2.47, 2.47], "N": [2.62, 2.62, 2.68]}, "guest_hirshfeld_moment_muB": 0.09, "guest_bader_charge_e": 0.7, "largest_move_of_a_sheet_atom_A": 0.11, "cell_moment_muB": {"r²SCAN+rVV10": 1.0, "HSE06+rVV10": 1.0, "rev-vdW-DF2": 1.0, "RPBE": 1.0}, "highest_filled_and_lowest_empty_level_from_the_upper_vacuum_eV": {"r²SCAN+rVV10": [-2.81, -2.44], "HSE06+rVV10": [-2.95, -2.22]}, "energy_of_bending_the_sheet_alone_eV": 0.8}, "path": {"about": "From above to below, in r²SCAN+rVV10. Energies count from the landing from above, and the images' include the smearing's entropy.", "steps": [{"minimum_eV": 0.0, "height_A": 1.97, "nearest_neighbours_A": {"B": [2.98, 2.98, 3.09, 3.09, 3.15, 3.15]}}, {"hop": "climbed", "top_eV": 2.63, "images_height_A": [1.97, 1.71, 0.82, 0.0, -0.84, -1.49, -1.97], "images_eV": [0.0, 0.09, 1.48, 2.63, 1.45, 0.28, 0.0], "images_cell_moment_muB": [1.0, 1.0, 1.0, 1.0, 1.0, 1.0, 1.0]}, {"minimum_eV": 0.0, "height_A": -1.97, "nearest_neighbours_A": {"B": [2.98, 2.98, 3.09, 3.09, 3.15, 3.15]}}], "crosses_this_far_from_the_axis_A": 0.0}, "structures": {"about": "Cartesian positions in Å, from r²SCAN+rVV10, of the guest and of 24 of the sheet's atoms about its way.", "cell": [[14.996, 0.0, 0.0], [-7.498, 12.987, 0.0], [0.0, 0.0, 14.0]], "empty": ["B -1.00 2.13 0.00", "N -1.22 3.57 0.00", "B 2.49 -4.29 0.00", "B 1.34 -1.93 0.00", "N 2.48 -2.84 0.00", "B 2.34 -0.19 0.00", "N 3.70 -0.73 0.00", "B 1.00 2.13 0.00", "N 2.26 1.31 0.00", "B 0.00 4.34 0.00", "N 1.22 3.57 0.00", "B 3.76 -2.17 0.00", "B 4.96 -0.01 0.00", "B 3.61 2.09 0.00", "N -3.70 -0.73 0.00", "B -2.49 -4.29 0.00", "B -3.76 -2.17 0.00", "N -2.48 -2.84 0.00", "B -2.34 -0.19 0.00", "B -3.61 2.09 0.00", "N -2.26 1.31 0.00", "B 0.00 -4.17 0.00", "B -1.34 -1.93 0.00", "N 0.00 -2.61 0.00"], "landing_from_above": ["K 0.08 -0.05 1.99", "B -1.01 2.14 0.01", "N -1.22 3.58 -0.02", "B 2.50 -4.27 0.00", "B 1.38 -1.87 0.01", "N 2.51 -2.84 -0.01", "B 2.31 -0.26 0.01", "N 3.72 -0.75 -0.01", "B 1.02 2.13 0.01", "N 2.25 1.30 0.04", "B 0.00 4.34 -0.03", "N 1.22 3.58 -0.01", "B 3.78 -2.18 -0.03", "B 4.95 -0.02 0.00", "B 3.60 2.07 0.03", "N -3.71 -0.73 -0.02", "B -2.49 -4.29 0.00", "B -3.76 -2.17 -0.03", "N -2.49 -2.85 -0.01", "B -2.36 -0.19 0.00", "B -3.63 2.10 0.03", "N -2.28 1.31 0.04", "B 0.01 -4.16 0.03", "B -1.33 -1.95 0.01", "N 0.00 -2.59 0.04"], "top_of_the_path": ["K 0.01 -0.01 0.00", "B -1.05 2.22 0.00", "N -1.24 3.63 0.00", "B 2.51 -4.30 0.00", "B 1.45 -1.94 0.00", "N 2.55 -2.88 0.01", "B 2.41 -0.28 0.00", "N 3.77 -0.77 0.01", "B 1.07 2.22 0.00", "N 2.27 1.32 0.00", "B 0.00 4.37 0.00", "N 1.23 3.63 0.00", "B 3.81 -2.20 0.00", "B 4.98 -0.02 0.00", "B 3.62 2.08 0.00", "N -3.76 -0.75 0.00", "B -2.50 -4.32 0.00", "B -3.79 -2.19 0.00", "N -2.53 -2.88 0.00", "B -2.45 -0.20 0.00", "B -3.64 2.10 0.00", "N -2.31 1.33 0.00", "B 0.00 -4.17 0.00", "B -1.39 -2.03 0.00", "N -0.01 -2.63 0.00"]}, "run_times": ["relaxation with r²SCAN+rVV10 in our DFT code (2 atoms): 4 s on 8 vCPUs (AMD EPYC).", "starting structures, relaxed by the learned potential PET-MAD-S 1.6 (68 atoms): 52 s on 4 vCPUs (AMD EPYC).", "r²SCAN+rVV10 relaxations in our DFT code, with searches for lower electronic states, 21 runs (68 to 69 atoms): 28 to 86 s each on 16 vCPUs (AMD EPYC, Intel Xeon).", "a search for resting places and paths, by the learned potential PET-MAD-S 1.6 (69 atoms): 146 s on 8 vCPUs (Intel Xeon).", "r²SCAN+rVV10 climbing elastic band in our DFT code, with a search for lower electronic states at its top (69 atoms): 412 s on 16 vCPUs (AMD EPYC).", "single points in our DFT code, with searches for lower electronic states, by r²SCAN+rVV10, rev-vdW-DF2, RPBE, 4 runs (1 to 69 atoms): 40 to 87 s each on 16 vCPUs (AMD EPYC).", "HSE06+rVV10 single point in our DFT code, started from r²SCAN+rVV10's, with searches for lower electronic states, 4 runs (1 to 69 atoms): 12 to 24 s each on one H200.", "single points in our DFT code, with searches for lower electronic states, by r²SCAN+rVV10 (68 atoms): 21 s on 16 vCPUs (AMD EPYC).", "r²SCAN+rVV10 relaxation of the solid metal in our DFT code (1 atoms): 16 s on 8 vCPUs (AMD EPYC)."]}